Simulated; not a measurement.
{"material": "amorphous SiO₂/largely crystalline HfO₂ with an oxide layer of 75% Zr and 25% Ge", "family": "dipole layers between amorphous silica and largely crystalline hafnia", "design": {"dopant": "Zr", "codopant": "Ge", "share": 25}, "added_cations_1e14_per_cm2": {"Ge": 1.81, "Zr": 5.44}, "method": "Learned potentials made this structure. NEP89 quenched the two films, and PET-MAD relaxed them, and then, with every mass set to 25 u, melted the middle of the stack at 5000 K, held it at 3200 K for 4.5 ps, cooled it to 1400 K in 9 ps and then to 100 K, and relaxed it. r²SCAN at 500 eV (PAW, Γ point, dipole correction) then relaxed it for up to 12 steps, towards 0.12 eV/Å. Atoms tagged 0 stayed where the potentials put them, and those tagged 2 moved as one body. The undoped stacks' and crystalline oxides' values were calculated beforehand in the DFT code, with the same PAW files. A threshold shift is the vacuum step of a blank, which is the same stack with a layer of HfO₂, less this stack's.", "check_against_measurements": "This method missed its check: for six elements, differences between mean shifts were 0.32 V off, where 0.25 was allowed and predicting no change gives 0.44. That supports a large change's direction, and not its size. The other quantities are unchecked. No measured shift was compared for Ge. No measured shift was compared for Zr.", "limits": "There is no silicon channel, gate metal or fixed charge, and the layer was put at the interface by hand. The potentials have no explicit long-range electrostatics. PET-MAD's energies favour large dipoles more than r²SCAN's do, so it probably exaggerates differences between layers. The slab's free faces can set its gap. The melt's height is fixed by an assumed volume for each oxide, which the added thickness mostly repeats.", "note": "This is one small glass. Its step scatters from glass to glass by 0.6 to 1.2 V, depending on the layer, so only the mean of many is a prediction. A state's shares are as the DFT code divides it among the atoms, and another division would give other shares.", "zero_of_the_shifts": "The blank only adds HfO₂ to HfO₂, which should shift nothing, yet its vacuum step lies 0.26 ± 0.05 V from that of the stack with no layer, for an unknown cause. So the zero of these shifts is unsure by about that much, and those from the blank were mostly more negative than the measured ones. This layer's mean shift is negative from the blank and positive from the stack with no layer, so the calculation doesn't show which way it moves a threshold.", "threshold_shift_of_all_cells_V": {"mean": -0.097, "standard_error": 0.07, "cells": 127, "mean_from_the_stack_with_no_layer": 0.168}, "r2SCAN": {"vacuum_step_hafnia_less_silica_eV": -1.481, "slab_gap_eV": 4.129, "highest_filled_state_shares": {"O": 0.95, "Si": 0.0, "Hf": 0.05, "Zr": 0.01, "Ge": 0.0}, "lowest_empty_state_shares": {"O": 0.49, "Si": 0.03, "Hf": 0.06, "Zr": 0.22, "Ge": 0.19}, "threshold_shift_V": 0.505, "largest_force_left_eV_per_angstrom": 0.107, "dopants": {"Ge": {"effective_coordination_number": 4.33, "oxygen_bond_angstrom": 1.786, "share_of_its_oxygens_on_Si": 0.75, "share_of_its_oxygens_on_Hf": 0.25}, "Zr": {"effective_coordination_number": 5.14, "oxygen_bond_angstrom": 2.08, "share_of_its_oxygens_on_Si": 0.3, "share_of_its_oxygens_on_Hf": 0.73}}, "Si_O_Si_bridges": 39, "oxygens_on_one_Si": 18, "O_O_bonds": 0}, "structure_from_the_learned_potentials": {"cell_angstrom": [10.5, 10.5, 29.0], "elements": "O O O O O O Si O Si Si Si O O O O O Si Si Si O O O O O O Si Si Si O O O Si O O O O Si O O O O Si O O O O Si Si O O Si Si O O Si O O O O O Si Si Si Si O O O Si O O O Si O O Hf O O Hf O Hf O O O Hf O Hf O O O O Hf O Hf Hf Hf Hf O O O O O O Hf O O O Hf O Hf O O O O Hf O O Hf Hf O O O Hf O O Hf O Hf O O O Hf Hf O O O Hf Hf O O O O Hf O O O Zr O O Zr Zr O O O O O O Zr O Zr O O O Zr O Ge O Ge O", "tags": "101110011011010001010010011000100001011110010000100011110011111001010101211122122221221112212111211211222111121122221212211221122111221221112221111111111111111111111111", "positions_angstrom": [[7.813, 2.6, 9.822], [5.072, 6.774, 6.495], [5.744, 5.934, 9.903], [7.673, 4.548, 11.439], [2.894, 9.985, 14.927], [7.881, 7.636, 6.158], [1.552, 8.604, 6.5], [6.57, 8.37, 10.874], [4.189, 5.46, 9.817], [4.148, 9.952, 6.333], [8.288, 2.391, 14.033], [3.427, 6.63, 10.665], [2.979, 3.093, 6.402], [4.161, 2.052, 13.462], [3.766, 5.393, 8.225], [9.77, 1.144, 8.59], [4.413, 2.364, 6.634], [7.402, 9.681, 11.375], [8.202, 1.289, 8.993], [3.743, 4.098, 10.576], [1.189, 4.68, 7.984], [5.832, 3.13, 6.326], [2.516, 10.167, 12.512], [2.469, 7.542, 7.365], [9.342, 5.638, 5.437], [1.921, 6.585, 11.249], [5.811, 9.328, 13.718], [9.357, 4.074, 5.883], [6.7, 7.83, 8.349], [0.802, 9.751, 7.364], [0.992, 6.659, 9.927], [0.252, 5.694, 8.845], [4.373, 0.968, 5.785], [9.897, 6.681, 7.844], [2.63, 5.498, 5.902], [8.279, 6.706, 10.155], [3.447, 0.871, 8.787], [8.399, 2.186, 12.404], [0.932, 10.196, 10.169], [5.929, 2.743, 11.799], [9.699, 5.748, 12.287], [7.42, 2.819, 6.606], [1.883, 1.278, 8.604], [4.616, 4.494, 13.376], [0.444, 3.66, 5.795], [4.423, 2.023, 8.222], [1.805, 4.212, 6.527], [0.62, 0.262, 8.603], [8.67, 9.462, 12.365], [3.784, 10.035, 7.925], [9.432, 7.019, 6.304], [6.34, 7.835, 6.772], [6.238, 10.225, 12.424], [9.847, 4.741, 9.808], [6.78, 7.18, 9.817], [1.695, 5.185, 12.138], [8.34, 2.939, 5.197], [7.462, 1.465, 7.539], [6.522, 5.999, 14.976], [3.54, 0.519, 10.351], [5.48, 3.11, 13.31], [8.906, 5.45, 10.933], [1.176, 6.95, 15.613], [3.541, 6.37, 6.95], [8.438, 3.956, 7.281], [7.733, 0.069, 10.013], [2.795, 9.296, 5.628], [7.462, 2.973, 11.332], [5.598, 9.187, 6.208], [1.746, 1.938, 11.603], [0.24, 7.899, 5.761], [2.09, 0.402, 11.138], [7.684, 3.166, 21.784], [1.834, 3.616, 14.198], [4.783, 4.839, 18.407], [8.652, 6.492, 17.902], [7.683, 10.167, 21.785], [3.845, 1.412, 22.282], [3.723, 1.854, 16.153], [1.18, 6.661, 23.377], [7.727, 1.414, 23.742], [10.212, 6.663, 21.983], [10.211, 3.163, 21.985], [7.484, 3.25, 19.657], [2.474, 4.912, 23.753], [1.18, 3.161, 23.377], [3.564, 8.568, 20.056], [10.399, 6.832, 14.621], [8.805, 1.655, 19.948], [7.727, 4.914, 23.74], [6.434, 3.161, 23.371], [0.992, 1.711, 16.394], [9.097, 4.912, 22.269], [2.109, 3.297, 19.773], [2.167, 3.496, 16.253], [9.874, 8.247, 18.225], [0.034, 1.412, 23.798], [3.264, 3.308, 18.111], [10.344, 10.27, 17.831], [5.287, 1.411, 23.803], [8.728, 3.348, 18.01], [6.313, 8.006, 18.741], [1.18, 10.161, 23.378], [0.033, 4.913, 23.799], [2.433, 6.665, 21.796], [2.847, 10.148, 17.888], [10.022, 4.979, 18.538], [8.782, 4.904, 20.115], [4.548, 8.561, 18.118], [10.21, 10.161, 21.986], [0.982, 8.563, 19.704], [3.592, 1.38, 20.041], [4.958, 10.162, 21.99], [6.434, 6.66, 23.371], [2.474, 1.415, 23.754], [5.287, 8.41, 23.802], [1.272, 10.237, 16.245], [9.097, 1.412, 22.27], [1.021, 1.483, 19.688], [2.432, 3.166, 21.794], [7.684, 6.666, 21.784], [7.383, 6.603, 19.61], [6.213, 4.931, 19.995], [2.475, 8.414, 23.751], [3.846, 8.411, 22.28], [8.859, 8.097, 19.967], [7.052, 7.252, 16.413], [5.287, 4.911, 23.802], [7.726, 8.413, 23.739], [1.092, 8.178, 16.662], [2.068, 10.182, 19.77], [8.889, 9.541, 14.392], [0.033, 8.41, 23.799], [4.958, 3.162, 21.99], [5.048, 7.756, 16.291], [6.434, 10.16, 23.372], [9.098, 8.412, 22.269], [0.612, 6.604, 18.363], [5.839, 2.823, 18.546], [5.481, 10.339, 17.892], [4.958, 6.661, 21.988], [3.845, 4.911, 22.281], [2.432, 10.168, 21.795], [3.534, 4.85, 20.159], [1.193, 5.349, 16.063], [0.139, 4.966, 13.824], [7.023, 8.528, 14.42], [1.73, 7.78, 12.297], [4.454, 1.409, 18.154], [2.144, 6.729, 19.709], [8.524, 0.962, 14.744], [9.319, 3.585, 14.424], [6.711, 2.882, 14.319], [3.952, 4.778, 16.204], [6.345, 5.727, 17.632], [4.529, 8.292, 13.45], [4.607, 6.097, 14.897], [2.568, 7.246, 14.723], [10.056, 1.739, 18.293], [0.318, 9.724, 14.627], [3.601, 6.618, 18.315], [0.798, 3.487, 18.026], [2.794, 3.468, 12.247], [0.961, 4.919, 20.082], [4.015, 0.854, 14.772], [5.483, 10.49, 14.825], [2.74, 8.681, 13.443], [8.676, 8.585, 16.409]]}, "structure_after_r2SCAN": {"cell_angstrom": [10.5, 10.5, 29.0], "elements": "O O O O O O Si O Si Si Si O O O O O Si Si Si O O O O O O Si Si Si O O O Si O O O O Si O O O O Si O O O O Si Si O O Si Si O O Si O O O O O Si Si Si Si O O O Si O O O Si O O Hf O O Hf O Hf O O O Hf O Hf O O O O Hf O Hf Hf Hf Hf O O O O O O Hf O O O Hf O Hf O O O O Hf O O Hf Hf O O O Hf O O Hf O Hf O O O Hf Hf O O O Hf Hf O O O O Hf O O O Zr O O Zr Zr O O O O O O Zr O Zr O O O Zr O Ge O Ge O", "tags": "101110011011010001010010011000100001011110010000100011110011111001010101211122122221221112212111211211222111121122221212211221122111221221112221111111111111111111111111", "positions_angstrom": [[7.821, 2.596, 9.83], [5.072, 6.774, 6.495], [5.726, 5.936, 9.91], [7.667, 4.602, 11.4], [2.766, 10.114, 14.91], [7.881, 7.636, 6.158], [1.552, 8.604, 6.5], [6.525, 8.363, 10.88], [4.161, 5.52, 9.809], [4.148, 9.952, 6.333], [8.15, 2.574, 14.03], [3.419, 6.738, 10.604], [2.979, 3.093, 6.402], [4.019, 2.221, 13.319], [3.766, 5.393, 8.225], [9.77, 1.144, 8.59], [4.413, 2.364, 6.634], [7.318, 9.725, 11.3], [8.202, 1.289, 8.993], [3.659, 4.177, 10.551], [1.189, 4.68, 7.984], [5.832, 3.13, 6.326], [2.388, 10.428, 12.553], [2.469, 7.542, 7.365], [9.342, 5.638, 5.437], [1.907, 6.742, 11.183], [5.654, 9.503, 13.563], [9.357, 4.074, 5.883], [6.7, 7.83, 8.349], [0.802, 9.751, 7.364], [0.981, 6.713, 9.867], [0.252, 5.694, 8.845], [4.373, 0.968, 5.785], [9.897, 6.681, 7.844], [2.63, 5.498, 5.902], [8.259, 6.735, 10.073], [3.447, 0.871, 8.787], [8.314, 2.273, 12.423], [0.902, 10.222, 10.167], [5.865, 2.866, 11.717], [9.636, 5.921, 12.213], [7.42, 2.819, 6.606], [1.883, 1.278, 8.604], [4.487, 4.639, 13.261], [0.444, 3.66, 5.795], [4.423, 2.023, 8.222], [1.805, 4.212, 6.527], [0.62, 0.262, 8.603], [8.565, 9.586, 12.311], [3.784, 10.035, 7.925], [9.432, 7.019, 6.304], [6.34, 7.835, 6.772], [6.119, 10.345, 12.251], [9.853, 4.754, 9.818], [6.746, 7.189, 9.811], [1.662, 5.412, 12.147], [8.34, 2.939, 5.197], [7.462, 1.465, 7.539], [6.326, 6.18, 14.837], [3.502, 0.542, 10.358], [5.358, 3.264, 13.2], [8.88, 5.509, 10.88], [0.99, 7.19, 15.491], [3.541, 6.37, 6.95], [8.438, 3.956, 7.281], [7.684, 0.046, 9.924], [2.795, 9.296, 5.628], [7.42, 3.033, 11.306], [5.598, 9.187, 6.208], [1.637, 2.082, 11.444], [0.24, 7.899, 5.761], [2.019, 0.531, 11.093], [7.321, 3.423, 21.565], [1.626, 3.736, 14.07], [4.479, 5.081, 18.223], [8.355, 6.756, 17.706], [7.32, 10.424, 21.566], [3.482, 1.669, 22.063], [3.5, 2.067, 15.958], [0.817, 6.918, 23.158], [7.364, 1.671, 23.523], [9.849, 6.92, 21.764], [9.848, 3.42, 21.766], [7.164, 3.508, 19.444], [2.112, 5.169, 23.534], [0.817, 3.418, 23.158], [3.218, 8.811, 19.835], [10.192, 7.063, 14.528], [8.478, 1.917, 19.729], [7.364, 5.171, 23.521], [6.072, 3.418, 23.152], [0.76, 1.936, 16.231], [8.734, 5.169, 22.05], [1.767, 3.545, 19.563], [1.927, 3.675, 16.1], [9.599, 8.488, 18.074], [-0.329, 1.669, 23.578], [2.968, 3.519, 17.932], [10.122, 10.505, 17.67], [4.925, 1.668, 23.584], [8.405, 3.605, 17.801], [5.96, 8.306, 18.666], [0.818, 10.418, 23.158], [-0.33, 5.17, 23.58], [2.071, 6.922, 21.576], [2.579, 10.423, 17.722], [9.7, 5.222, 18.346], [8.439, 5.161, 19.905], [4.254, 8.807, 17.905], [9.847, 10.418, 21.767], [0.667, 8.788, 19.52], [3.258, 1.615, 19.849], [4.595, 10.419, 21.771], [6.071, 6.918, 23.152], [2.112, 1.672, 23.535], [4.924, 8.668, 23.583], [1.071, 10.476, 16.104], [8.734, 1.669, 22.051], [0.684, 1.745, 19.487], [2.069, 3.423, 21.575], [7.322, 6.923, 21.565], [7.04, 6.854, 19.409], [5.869, 5.177, 19.818], [2.112, 8.671, 23.532], [3.484, 8.668, 22.061], [8.538, 8.347, 19.767], [6.829, 7.481, 16.222], [4.924, 5.168, 23.583], [7.364, 8.67, 23.52], [0.93, 8.425, 16.522], [1.719, 10.437, 19.565], [8.735, 9.745, 14.322], [-0.33, 8.668, 23.58], [4.595, 3.419, 21.771], [4.834, 7.968, 16.114], [6.071, 10.418, 23.153], [8.735, 8.669, 22.05], [0.32, 6.824, 18.127], [5.531, 3.071, 18.345], [5.192, 10.584, 17.635], [4.596, 6.918, 21.769], [3.482, 5.168, 22.062], [2.069, 10.425, 21.576], [3.182, 5.113, 19.934], [1.045, 5.568, 15.868], [0.006, 5.164, 13.772], [6.855, 8.712, 14.289], [1.698, 8.023, 12.114], [4.166, 1.635, 17.975], [1.843, 6.975, 19.486], [8.379, 1.164, 14.788], [9.16, 3.799, 14.396], [6.563, 3.056, 14.247], [3.762, 4.981, 16.05], [6.061, 6.025, 17.513], [4.373, 8.475, 13.323], [4.416, 6.272, 14.724], [2.376, 7.445, 14.584], [9.733, 1.981, 18.074], [0.166, 9.945, 14.464], [3.297, 6.862, 18.091], [0.48, 3.734, 17.811], [2.643, 3.602, 12.175], [0.609, 5.156, 19.881], [3.826, 1.013, 14.616], [5.324, 10.7, 14.624], [2.594, 8.879, 13.376], [8.466, 8.843, 16.259]]}, "run_times": ["melt and quench of 2 cells with the learned potential PET-MAD, 64 runs (168 atoms): 2,061 to 4,903 s each on 4 vCPUs (AMD EPYC, Intel Xeon).", "r²SCAN relaxation, 128 runs (168 atoms): 101 to 600 s each on 16 vCPUs (AMD EPYC, Intel Xeon).", "HSE06 single point, 4 runs (168 atoms): 434 to 776 s each on 16 vCPUs (AMD EPYC, Intel Xeon)."]}